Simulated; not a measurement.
{"formula": "Tl2ZrI4Cl2", "space_group": "C2/m", "property": "effective masses", "method": {"name": "r²SCAN+rVV10 without spin–orbit coupling or phonons, as the bare bands' conductivity masses, averaged over each edge's carriers at 300 K", "program": "The DFT code and BoltzTraP2 26.3.1", "known_error": "In our tests against HSE06 with spin–orbit coupling, r²SCAN's mean masses were 8% off for the electrons of 12 semiconductors and 13% off for the holes of nine, which were mostly too light."}, "notes": ["The layers lie in the ab plane.", "A carrier's mass is the harmonic mean over directions.", "The distance to the next band is the least at one k-point, among the states within 0.1 eV of the edge.", "Spin–orbit coupling on its heavy atoms can change the masses markedly.", "Coordinates of k are in the reciprocal axes of the conventional cell.", "The remaining notes are on the crystal's structure and ground state.", "The gap of a halide in r²SCAN+rVV10 is typically 25 to 35% too narrow, by our tests."], "caution": "Some of these results are doubtful; see the notes after them.", "structure": {"cell": {"a": 12.592, "b": 8.098, "c": 8.09, "beta": 130.46}, "sites": [["Tl", "4i", 0.2514, 0, 0.7941], ["Zr", "2a", 0, 0, 0], ["I", "8j", 0.0309, 0.2503, 0.2804], ["Cl", "4i", 0.25, 0, 0.2036]], "relaxed_in": "r²SCAN+rVV10", "starting_structure": "a calculated one from the Alexandria database"}, "values": {"electron_mass_mₑ": 1.1, "electron_masses_by_direction_mₑ": {"along b": 0.76, "at 7° from c": 0.91, "at 7° from the normal to the bc plane": 4.3}, "electron_mass_within_layers_mₑ": 1.1, "electron_density_of_states_mass_mₑ": 1.4, "effective_density_of_conduction_states_at_300_K_per_cm3": 4e+19, "conduction_bottom_at": "Γ", "distance_to_the_next_conduction_band_eV": 0.43, "hole_mass_mₑ": 0.95, "hole_masses_by_direction_mₑ": {"along b": 0.58, "along c": 0.74, "normal to the bc plane": 13}, "hole_mass_within_layers_mₑ": 0.86, "hole_density_of_states_mass_mₑ": 1.8, "effective_density_of_valence_states_at_300_K_per_cm3": 6.2e+19, "valence_top_at": "Γ", "distance_to_the_next_valence_band_eV": 0.24}, "ground_state": {"method": "r²SCAN+rVV10", "program": "dft", "energy_above_hull_meV_per_atom": 10, "magnetic_order": "none"}, "notes_on_the_results": {"notes": ["With spin–orbit coupling the valence top is at a point near k = (0.33, 0, 0), so the holes' masses may differ from these.", "The remaining notes are on the crystal's structure and ground state.", "The crystal's relaxation moved far from the starting structure."]}, "run_times": {"this_property": ["r²SCAN+rVV10 single point with band energies, 5 runs (9 atoms, 3×3×3 k-mesh): from 7 s (bands at 55 k-points) to 46 s (bands at 320 k-points) on 16 vCPUs (Intel Xeon), summing to 1.9 min.", "BoltzTraP2, band interpolation and Boltzmann transport (9 atoms, 4 bands, 565 irreducible k-points): 5 s on 4 vCPUs (AMD EPYC).", "Together these used 30 vCPU-minutes."]}}